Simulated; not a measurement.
{"formula": "CuAl0.9Sc0.1O2", "space_group": "P6_3/mmc", "property": "random alloy", "of": {"alloy": "CuAl1-xScxO2", "x": 0.1}, "method": {"name": "r²SCAN on a special quasirandom cell of 120 atoms, at 0 K and without the entropy of mixing; the gap is HSE06's without spin–orbit coupling, self-consistent on one k-point, plus what a dense mesh adds in the end members, and with degenerate band edges averaged", "program": "The DFT code, and icet 4.0 for the arrangement", "known_error": "In our tests on 80 compounds of Cu or Ag, HSE06 missed the measured gap by 0.35 eV on average, and was usually too narrow."}, "notes": ["A point with no name holds a band edge of an end member, and in the alloy may lie on a valley's slope.", "In our tests two codes' mixing energies differed by up to 1.3 meV per atom, which here would be 0.06 eV in the interaction parameter.", "The cell holds only 3 Sc atoms, so it is a rough stand-in for a random alloy, above all for the bowing.", "The distances are means over each shared site's 6 nearest atoms.", "r²SCAN binds monovalent Cu in oxides too weakly against divalent Cu and the metal, by about 0.1 eV for each Cu atom in our test against measurement. So it makes Cu₂O unstable against CuO and Cu, though the real one is stable.", "Coordinates of k are in the reciprocal axes of the conventional cell."], "values": {"band_gap_eV": 3.5, "band_gap_with_spin_orbit_eV": 3.49, "gap_type": "indirect", "valence_top_at": "H", "conduction_bottom_at": "Γ", "least_direct_gap_eV": 3.83, "gaps_to_the_conduction_edge_at_other_points_eV": {"near k = (0.47, 0, 0)": 3.7}, "bowing_at_this_x_eV": 0.6, "end_members_gaps_in_this_structure_eV": {"CuAlO2": 3.5, "CuScO2": 3.69}, "mixing_energy_meV_per_atom": 19.4, "interaction_parameter_eV_per_shared_site": 0.863, "formation_energy_eV_per_atom": -2.298, "density_g_per_cm3": 5.08, "volume_Å3_per_atom": 10.17, "volume_above_vegards_law_percent": 0.1, "mean_nearest_neighbour_distances_Å": {"Al–O": 1.91, "Sc–O": 2.06}}, "structure": {"cell": {"a": 2.883, "c": 11.3}, "sites": [["Cu", "2c", "1/3", "2/3", 0.25], [{"Al": 0.9, "Sc": 0.1}, "2a", 0, 0, 0], ["O", "4f", "1/3", "2/3", 0.0858]], "relaxed_in": "r²SCAN", "starting_structure": "one between the relaxed CuAlO2 and CuScO2, both begun in the structure of CuAlO2, which is a measured one from the Crystallography Open Database"}, "ground_state": {"method": "r²SCAN", "program": "dft", "energy_above_hull_meV_per_atom": 21}, "notes_on_the_results": {"notes": ["The bowing is of the gap from H to Γ, which is 3.50 eV in CuAlO2 and 4.08 in CuScO2.", "The structure is the supercell's average, in CuAlO2's symmetry, and the atoms lie up to 0.18 Å from its sites. A learned potential took the relaxation's first steps, and DFT finished it.", "The formation energy is relative to fcc Cu, fcc Al, hcp Sc (ferromagnetic in r²SCAN, unlike the real metal; the moments lower that metal by about 40 meV per Sc atom) and O₂ molecules."]}, "run_times": {"this_property": ["r²SCAN single point, 2 runs (8 atoms): 4 s (128 k-points, spin-polarised) and 8 s (676 k-points) on 4 vCPUs.", "r²SCAN relaxation (8 atoms, 128 k-points, 6 steps): 10 s on 4 vCPUs (Intel Xeon Platinum 8488C).", "r²SCAN single point with band energies, 2 runs (8 atoms, 128 k-points): 5 s (bands at 91 k-points) and 6 s (bands at 29 k-points) on 4 vCPUs.", "The learned potential PET-MAD, first guess at the structure, which DFT may not use (8 atoms): 8 s on 4 vCPUs (AMD EPYC).", "r²SCAN single point, 5 runs (8 atoms): from 4 s (120 k-points) to 10 s (576 k-points) on 4 vCPUs (AMD EPYC), summing to 32 s.", "r²SCAN relaxation, 3 runs (8 atoms): from 7 s (72 k-points, 2 steps) to 8 s (72 k-points, 6 steps) on 4 vCPUs (AMD EPYC), summing to 23 s.", "r²SCAN relaxation (120 atoms, 2×2×2 k-mesh, 4 steps): 57 s on 16 vCPUs (AMD EPYC).", "r²SCAN single point with band energies, 4 runs (8 atoms): from 3 s (15 k-points, bands at 4 k-points) to 11 s (98 k-points, bands at 79 k-points) on 4 vCPUs (AMD EPYC), summing to 28 s.", "r²SCAN single point with band energies (120 atoms, 1 k-point, bands at 17 k-points): 84 s on 16 vCPUs (AMD EPYC).", "The learned potential PET-MAD, relaxations of the shaken end members, with the choice of their supercell (120 atoms): 66 s on 4 vCPUs (AMD EPYC).", "HSE06 single point with band energies, 4 runs (8 atoms, bands at 4 k-points): from 11 s (128 k-points) to 14 s (98 k-points) on 16 vCPUs (AMD EPYC), summing to 49 s.", "icet and the learned potential PET-MAD, search for a special quasirandom structure, and its relaxation to start DFT from (120 atoms): 54 s on 4 vCPUs (AMD EPYC).", "r²SCAN+SOC single point with band energies, 2 runs (8 atoms, 15 k-points, bands at 4 k-points): 4 to 9 s each on 4 vCPUs (AMD EPYC).", "HSE06 single point with unfolded bands (120 atoms, 1 k-point, bands at 4 k-points): 31 min on 16 vCPUs (AMD EPYC).", "Together these used 9.5 vCPU-hours.", "Its runs, timed or not, include those on its pure end members."]}}